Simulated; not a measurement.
{"subject": "InGaZnO₄ with Cr on 11.1% of the Zn sites (1.4×10²¹ cm⁻³)", "series": ["Dopants on 11.1% of the Zn sites of InGaZnO₄ (1.4×10²¹ cm⁻³)", "Cr on Zn in InGaZnO₄"], "host": {"name": "InGaZnO₄", "space_group": "R3m", "conventional_vectors_ang": {"a": [-1.655, 2.867, 0.0], "b": [3.311, 0.0, 0.0], "c": [0.0, 0.0, -25.765]}, "about": "Its lattice was relaxed beforehand in our DFT code, with r²SCAN. It's a crystal with its Ga and Zn in separate layers. Real IGZO has those mixed, and in transistors is mostly amorphous.", "conduction_edge_at": "Γ", "valence_edge_at": "0.33 of the way from Γ to Z"}, "cell": {"about": "One neutral dopant in a periodic cell with the undoped lattice, so the dopants form an ordered array, all of them substitutional, with no pairs, clusters or compensating defects. It doesn't show whether so much can be dissolved, or how much of it would be active in a real sample. In particular, one neutral dopant can't form a negative DX centre by taking another's electron.", "formula": "Zn8In9Ga9O36Cr", "nearest_dopants_apart_ang": 9.9, "vectors_ang": [[-4.966, 8.601, 0.0], [9.932, 0.0, 0.0], [4.966, -0.956, -8.588]]}, "structure": {"method": "r²SCAN in VASP 6.6.1 (our patched build), on a k-mesh of 3×3×3, through Γ, with our own optimiser. PBEsol first relaxed 7 starts with no symmetry in a cell of 63 atoms: the dopant on its site, with its neighbours moved out or in, with a bond broken in either of two ways, and shaken. r²SCAN then relaxed the lowest few there, each with the symmetry that it nearly had, and the best once more with no symmetry and a bond stretched. That search was repeated in a cell of 28 atoms, where free electrons cost more, and its best form, if new, was tried too. A form with less symmetry is taken only if it's lower by about 0.03 eV. In r²SCAN, a dopant whose valence differs from the replaced atom's began with a moment, and unless one is given lost it, or was lower without it. A hybrid's own relaxation, which wasn't run, might trap a carrier that this leaves free.", "known_error": "The search can miss a lower form for a dopant with two or more spare electrons. ", "site": "Zn site, beside 4 O", "point_group": "m", "dopant's_move_ang": 0.18, "bonds_ang": ["O 1.937", "O 1.937", "O 1.965", "O 1.972", "O 2.104"], "moment_bohr_magnetons": 3.05, "the_replaced_atom's_bonds_ang": ["O 1.969", "O 1.993", "O 1.993", "O 1.993"], "atoms_near_the_dopant_ang": ["Cr 0.000 0.000 0.000", "O -1.601 -1.036 0.339", "O 1.601 -1.036 0.339", "O 0.000 1.934 0.351", "O 0.000 -0.020 -1.972", "O 0.000 -0.013 2.104", "Ga 0.000 1.919 2.382", "Ga -1.663 -1.018 2.382", "Ga 1.663 -1.018 2.382", "Zn 3.315 -0.047 -0.156", "Zn -3.315 -0.047 -0.156", "Zn -1.692 2.860 -0.198", "Zn 1.692 2.860 -0.198", "Zn 1.646 -2.960 -0.196", "Zn -1.646 -2.960 -0.196", "In 0.000 1.866 -3.174", "In -1.654 -0.997 -3.151", "In 1.654 -0.997 -3.151", "O 3.301 1.863 0.389", "O -3.301 1.863 0.389", "O 0.000 -3.897 0.384", "O -1.662 2.828 -2.153", "O 1.662 2.828 -2.153", "O 3.305 -0.040 -2.121", "O -3.305 -0.040 -2.121", "O 1.660 -2.919 -2.159", "O -1.660 -2.919 -2.159", "O 3.297 -0.062 2.289", "O -3.297 -0.062 2.289", "O 1.664 2.825 2.347", "O -1.664 2.825 2.347", "O -1.649 -2.910 2.333", "O 1.649 -2.910 2.333"], "notes": ["This cell's shape keeps only a mirror of the crystal's symmetry."]}, "bands": {"method": "Each method is a self-consistent run in VASP 6.6.1 (our patched build) on the structure above, with a Gaussian smearing of 0.08 eV and no spin–orbit coupling. Our own script unfolds its orbitals by projecting them on the host's Bloch states. A doped cell's band edge is where most of the weight of the host's edge state has gone, so the dopant's own states may lie in the gap beyond it. Where the dopant splits degenerate states, an edge or valley is the mean of those that fold onto one k-point of the cell. Changes are from the same cell with no dopant, and an edge's own shift is against the mean potential at the cores of the host's atoms beyond the dopant's neighbours. A share on an atom is that of the weight within all the atoms' spheres. Carriers count as free where over half of their orbital (or 35%, if that gives a whole number of them) lies on the host's few states nearest the edge, or nearly all on its nearest dozen, and the edge itself holds some. Two filled orbitals that share one such state evenly count as one. The plane waves reach 430 eV, with the PAW files Cr_sv_GW, Ga_d_GW, In_d_GW, O_GW and Zn_GW. The structure and its strain were calculated with Cr_pv. The undoped host's Fermi surface for that many carriers comes from fine k-meshes of its primitive cell, in the same method, at 0 K, and gives the rigid bands' values. The unfolded band's shift and slope at one pair of k-points then give the values with the dopant, and those with the same carriers in a uniform background in its place. Those points lie away from the array's Bragg planes, on HSE06's surface for the nearest of 0.5, 1, 2 or 3 carriers in the cell. An ordered array also slows an orbital just by mixing in the host's states that it folds nearby, as a random alloy wouldn't. So the slope is divided by that which the same mixture of up to 14 of the nearest would have in the rigid bands. The Fermi level and the edges keep the array's repulsion between those states, except among nearly level ones, whose mean is taken. The optical mass is ne²/ε₀ωp², with ωp unscreened, so a measured plasma edge lies lower by about √ε∞. It has no enhancement by phonons. None of these functionals has the carriers' dynamical screening, which narrows a real doped crystal's gap, and only the hybrid has part of their exchange. The absorption edge is the lowest vertical transition that the carriers don't block, whether or not it's allowed, with no excitons or band tails. The band that holds no carriers is taken to shift as its edge does. The array folds host states near the conduction edge onto each other, and the dopant's self-consistent potential mixes them. The scattering potential is the root-mean-square matrix element between those that first become nearly level, about 1.51 eV from the edge and 0.73 Å⁻¹ apart, times the cell's volume. Where a second band is nearly level at the same wavevector, the mean includes the element with it too, which may be zero by symmetry. In the Born approximation the rate of scattering between them goes as its square. It isn't a mobility, and says nothing of scattering between other states. It's left out where the dopant mixes them strongly with further levels. Levels are from the doped cell's valence edge, and their ranges are over the k-points that were run. The dopant's own are the states with over a quarter of their weight on it, within the energies that were looked at. For these levels, an edge that isn't well defined is taken as the undoped cell's, aligned by the potential at the cores, or, in a cell with no free carriers or partly filled band, as its lowest empty level, if that is higher.", "known_error": "The masses missed our check against measured plasma energies: for 10 pairs of host and dopant, HSE06's median error was 32%, and the meta-GGAs' 19 to 34%. In HSE06, Mo in In₂O₃ got no mass, and counts as a miss. P in Ge was within 1%, Sn in In₂O₃ about 10% too light, C in GaAs 45% too heavy, and Nb in SrTiO₃ 65% too light. Two labs' masses for Al in ZnO themselves differ by a factor of 1.8. The rise of the absorption edge, or of the Fermi level over the valence edge, missed our check: for 10 donors in oxides and GaN, HSE06's was always above the measured one, by a median of 0.24 eV, or 82%, and the meta-GGAs' by 0.23 to 0.29 eV. It had the right order in 39 of the 41 pairs of one lab's samples that differ by over 0.05 eV. The gap's narrowing by carriers missed our check: for Si in β-Ga₂O₃ and Zn in GaAs, HSE06 gave only about 12% of that inferred from measurements, and the meta-GGAs about 5%. Which of a dopant's carriers are bound, and its own levels, weren't checked against measurements, and one dopant in a cell can't be a mixture of charge states. Mo on 6.25% of In₂O₃'s In sites has no free electrons here in HSE06, though measured Mo-doped films have 2 to 5×10²⁰ cm⁻³. In our tests on F in ZnO and Al in Si, a cutoff of 620 eV with finer grids moved the meta-GGAs' change of gap, Fermi level and mass by at most 1%. For Al in 54 atoms of Si, a finer k-mesh moved HSE06's by 3%, 1% and under 1%. The array's shape matters. For 147 dopants in two shapes of cell, scaled to one concentration, r²SCAN's change of gap differed by a median of 0.012 eV (28% of it), and for one in ten by over 0.04 eV, or more than its own size. Between two shapes of cell, for 120 donors and acceptors in r²SCAN, the dopant's effect on the Fermi level differed by a median of 0.006 eV (2% of its depth), and for one in ten by over 0.04 eV (9%). Its effect on the mass differed by under 4% of the mass for nine in ten. ", "HSE06, a screened hybrid": {"k_mesh": "2×2×2, shifted off Γ", "spin": "It was started with a moment, and the array's moments are all parallel. An edge's level is the two spins' mean.", "outcome": "Each dopant gives 1 free electron to the host's conduction band, or 1.4×10²¹ cm⁻³.", "moment_bohr_magnetons": {"cell": 3.01, "in_the_dopant's_sphere": 2.68, "in_its_neighbours'": 0.03}, "undoped_gap_eV": 2.995, "conduction_edge": {"shift_eV": -0.144, "weight_kept_percent": 99, "on_the_dopant_percent": 0.3, "minority_spin_over_majority_eV": 0.017}, "valence_edge": {"note": "It isn't well defined, since the dopant spreads its weight over levels that lie well apart.", "split_in_the_majority_spin_between": [{"shift_eV": -0.195, "weight_percent": 19}, {"shift_eV": -0.15, "weight_percent": 32}, {"shift_eV": 1.073, "weight_percent": 19}]}, "free_electrons": {"with_the_dopant": {"fermi_level_above_the_conduction_edge_eV": 1.337, "optical_mass_in_electron_masses": 0.464, "unscreened_plasma_energy_eV": 2.01}, "undoped_in_a_uniform_background": {"gap_change_eV": -0.13, "fermi_level_above_the_conduction_edge_eV": 1.374, "absorption_edge's_rise_eV": 1.253, "optical_mass_in_electron_masses": 0.441, "unscreened_plasma_energy_eV": 2.06}, "undoped_with_rigid_bands": {"fermi_level_above_the_conduction_edge_eV": 1.329, "absorption_edge's_rise_eV": 1.338, "optical_mass_in_electron_masses": 0.453, "optical_mass_by_axis": {"across c": 0.424, "along c": 0.526}, "unscreened_plasma_energy_eV": 2.04, "states_at_the_fermi_level_per_eV_cm3": 2e+21}}, "band_at_the_fermi_surface": {"slope_over_the_undoped_band's": 0.98, "with_only_the_seven_nearest_put_down_to_the_array": 0.98, "with_the_array's_own_slowing": 0.97, "weight_kept_percent": 89, "on_the_dopant_percent": 5.0, "mostly_in_its_shell": "d", "on_the_replaced_atom_when_undoped_percent": 0.9}, "scattering_potential_for_electrons_eV_ang3": 9.0, "impurity_bands_in_the_gap": [{"spin": "majority", "mean_eV": 1.0, "range_eV": [0.92, 1.07], "filled_percent": 100, "on_the_dopant_percent": 56, "on_its_neighbours_percent": 31, "can_hold_electrons": 1}], "dopant's_own_levels": [{"shell": "d", "lies": "in the valence band", "spin": "majority", "mean_eV": -0.01, "range_eV": [-0.04, 0.04], "filled_percent": 100, "on_the_dopant_percent": 43}, {"shell": "d", "lies": "in the gap", "spin": "majority", "mean_eV": 1.0, "range_eV": [1.0, 1.01], "filled_percent": 100, "on_the_dopant_percent": 56}, {"shell": "d", "lies": "in the conduction band", "spin": "majority", "mean_eV": 4.36, "range_eV": [4.36, 4.37], "filled_percent": 0, "on_the_dopant_percent": 75}, {"shell": "d", "lies": "in the conduction band", "spin": "majority", "mean_eV": 5.15, "range_eV": [5.06, 5.21], "filled_percent": 0, "on_the_dopant_percent": 60}, {"shell": "d", "lies": "in the conduction band", "spin": "minority", "mean_eV": 6.25, "range_eV": [5.77, 6.77], "filled_percent": 0, "on_the_dopant_percent": 67}], "energies_looked_at_eV": [-1.3, 6.4]}, "r²SCAN, a meta-GGA": {"k_mesh": "3×3×3, through Γ", "spin": "It was started with a moment, and the array's moments are all parallel. An edge's level is the two spins' mean.", "outcome": "States that aren't host-like lie at the Fermi level and pin it, so each dopant gives about 0.76 free electrons to the host's conduction band, or 1.0×10²¹ cm⁻³. That is our estimate of what the band holds once it has one Fermi level with those states, whose own levels are held fixed. The run's coarse k-mesh counts 0.96. It's more sensitive still to the dopant's bonds, which are r²SCAN's in every method. ", "moment_bohr_magnetons": {"cell": 3.04, "in_the_dopant's_sphere": 2.69, "in_its_neighbours'": 0.05}, "undoped_gap_eV": 1.749, "gap_change_eV": 0.161, "conduction_edge": {"shift_eV": 0.0, "weight_kept_percent": 96, "on_the_dopant_percent": 1.7, "minority_spin_over_majority_eV": 0.014}, "valence_edge": {"shift_eV": -0.161, "weight_kept_percent": 63, "on_the_dopant_percent": 1.1, "split_in_the_majority_spin_between": [{"shift_eV": -0.178, "weight_percent": 63}, {"shift_eV": 1.632, "weight_percent": 13}, {"shift_eV": 2.96, "weight_percent": 8}], "minority_spin_over_majority_eV": 0.033}, "free_electrons": {"with_the_dopant": {"fermi_level_above_the_conduction_edge_eV": 1.144, "fermi_level_above_the_valence_edge_eV": 3.054, "absorption_edge's_rise_eV": 1.291, "optical_mass_in_electron_masses": 0.447, "unscreened_plasma_energy_eV": 1.79}, "undoped_with_rigid_bands": {"fermi_level_above_the_conduction_edge_eV": 1.166, "absorption_edge's_rise_eV": 1.169, "optical_mass_in_electron_masses": 0.42, "optical_mass_by_axis": {"across c": 0.416, "along c": 0.43}, "unscreened_plasma_energy_eV": 1.84, "states_at_the_fermi_level_per_eV_cm3": 1.8e+21}}, "conduction_band_at_the_level_that_one_electron_for_each_dopant_would_reach": {"slope_over_the_undoped_band's": 0.94, "with_only_the_seven_nearest_put_down_to_the_array": 0.94, "with_the_array's_own_slowing": 0.94, "weight_kept_percent": 88, "on_the_dopant_percent": 5.9, "mostly_in_its_shell": "d", "on_the_replaced_atom_when_undoped_percent": 0.8}, "scattering_potential_for_electrons_eV_ang3": 10.0, "impurity_bands_in_the_gap": [{"spin": "majority", "mean_eV": 0.68, "range_eV": [0.64, 0.72], "filled_percent": 100, "on_the_dopant_percent": 71, "on_its_neighbours_percent": 16, "can_hold_electrons": 2}, {"spin": "majority", "mean_eV": 1.74, "range_eV": [1.67, 1.79], "filled_percent": 100, "on_the_dopant_percent": 68, "on_its_neighbours_percent": 22, "can_hold_electrons": 1}], "dopant's_own_levels": [{"shell": "d", "lies": "in the gap", "spin": "majority", "mean_eV": 0.68, "range_eV": [0.64, 0.72], "filled_percent": 100, "on_the_dopant_percent": 71}, {"shell": "d", "lies": "in the gap", "spin": "majority", "mean_eV": 1.74, "range_eV": [1.69, 1.79], "filled_percent": 100, "on_the_dopant_percent": 68}, {"shell": "d", "lies": "in the conduction band", "spin": "majority", "mean_eV": 3.06, "range_eV": [3.03, 3.1], "filled_percent": 7, "on_the_dopant_percent": 77}, {"shell": "d", "lies": "in the conduction band", "spin": "majority", "mean_eV": 3.11, "range_eV": [3.1, 3.12], "filled_percent": 1, "on_the_dopant_percent": 72}, {"shell": "d", "lies": "in the conduction band", "spin": "majority", "mean_eV": 4.05, "range_eV": [3.83, 4.33], "filled_percent": 0, "on_the_dopant_percent": 57}, {"shell": "d", "lies": "in the conduction band", "spin": "minority", "mean_eV": 4.95, "range_eV": [4.5, 5.66], "filled_percent": 0, "on_the_dopant_percent": 66}], "energies_looked_at_eV": [-1.1, 5.4]}, "TASK, a meta-GGA made for band gaps": {"k_mesh": "3×3×3, through Γ", "spin": "It was started with a moment, and the array's moments are all parallel. An edge's level is the two spins' mean.", "outcome": "States that aren't host-like lie at the Fermi level and pin it, so each dopant gives about 0.4 free electrons to the host's conduction band, or 5.5×10²⁰ cm⁻³. That is our estimate of what the band holds once it has one Fermi level with those states, whose own levels are held fixed. The run's coarse k-mesh counts 0.35. It's more sensitive still to the dopant's bonds, which are r²SCAN's in every method. ", "moment_bohr_magnetons": {"cell": 3.65, "in_the_dopant's_sphere": 3.14, "in_its_neighbours'": -0.07}, "undoped_gap_eV": 2.671, "gap_change_eV": 0.093, "conduction_edge": {"shift_eV": 0.005, "weight_kept_percent": 98, "on_the_dopant_percent": 0.5, "minority_spin_over_majority_eV": 0.06}, "valence_edge": {"shift_eV": -0.089, "weight_kept_percent": 72, "on_the_dopant_percent": 1.2, "split_in_the_majority_spin_between": [{"shift_eV": -0.116, "weight_percent": 72}, {"shift_eV": 2.951, "weight_percent": 9}, {"shift_eV": 3.484, "weight_percent": 8}], "minority_spin_over_majority_eV": 0.055}, "free_electrons": {"with_the_dopant": {"fermi_level_above_the_conduction_edge_eV": 0.758, "fermi_level_above_the_valence_edge_eV": 3.522, "absorption_edge's_rise_eV": 0.826}, "undoped_with_rigid_bands": {"fermi_level_above_the_conduction_edge_eV": 0.759, "absorption_edge's_rise_eV": 0.761, "optical_mass_in_electron_masses": 0.375, "optical_mass_by_axis": {"across c": 0.372, "along c": 0.383}, "unscreened_plasma_energy_eV": 1.42, "states_at_the_fermi_level_per_eV_cm3": 1.3e+21}}, "scattering_potential_for_electrons_eV_ang3": 21.0, "impurity_bands_in_the_gap": [{"spin": "majority", "mean_eV": 1.84, "range_eV": [1.82, 1.86], "filled_percent": 100, "on_the_dopant_percent": 83, "on_its_neighbours_percent": 10, "can_hold_electrons": 2}], "dopant's_own_levels": [{"shell": "d", "lies": "in the gap", "spin": "majority", "mean_eV": 1.84, "range_eV": [1.82, 1.86], "filled_percent": 100, "on_the_dopant_percent": 83}, {"shell": "d", "lies": "in the conduction band", "spin": "majority", "mean_eV": 2.99, "range_eV": [2.94, 3.04], "filled_percent": 100, "on_the_dopant_percent": 76}, {"shell": "d", "lies": "in the conduction band", "spin": "majority", "mean_eV": 3.53, "range_eV": [3.45, 3.68], "filled_percent": 56, "on_the_dopant_percent": 69}, {"shell": "d", "lies": "in the conduction band", "spin": "majority", "mean_eV": 4.79, "range_eV": [4.59, 5.09], "filled_percent": 0, "on_the_dopant_percent": 57}], "energies_looked_at_eV": [-1.1, 6.3], "notes": ["We couldn't follow the unfolded band at the sampled k-points, where the dopant mixes strongly with it or another band crosses it, so it's given no mass, and its Fermi level takes the host's band as rigid beyond the edge."]}, "LAK, a meta-GGA made for gaps and bonding": {"k_mesh": "3×3×3, through Γ", "spin": "It was started with a moment, and the array's moments are all parallel. An edge's level is the two spins' mean.", "outcome": "States that aren't host-like lie at the Fermi level and pin it, so each dopant gives about 0.71 free electrons to the host's conduction band, or 9.7×10²⁰ cm⁻³. That is our estimate of what the band holds once it has one Fermi level with those states, whose own levels are held fixed. The run's coarse k-mesh counts 0.95. It's more sensitive still to the dopant's bonds, which are r²SCAN's in every method. ", "moment_bohr_magnetons": {"cell": 3.06, "in_the_dopant's_sphere": 2.71, "in_its_neighbours'": 0.07}, "undoped_gap_eV": 1.981, "gap_change_eV": 0.17, "conduction_edge": {"shift_eV": 0.01, "weight_kept_percent": 99, "on_the_dopant_percent": 0.4, "minority_spin_over_majority_eV": 0.014}, "valence_edge": {"shift_eV": -0.16, "weight_kept_percent": 64, "on_the_dopant_percent": 1.2, "split_in_the_majority_spin_between": [{"shift_eV": -0.178, "weight_percent": 63}, {"shift_eV": 1.51, "weight_percent": 14}, {"shift_eV": 3.125, "weight_percent": 8}], "minority_spin_over_majority_eV": 0.037}, "free_electrons": {"with_the_dopant": {"fermi_level_above_the_conduction_edge_eV": 1.076, "fermi_level_above_the_valence_edge_eV": 3.228, "absorption_edge's_rise_eV": 1.23, "optical_mass_in_electron_masses": 0.432, "unscreened_plasma_energy_eV": 1.76}, "undoped_with_rigid_bands": {"fermi_level_above_the_conduction_edge_eV": 1.098, "absorption_edge's_rise_eV": 1.1, "optical_mass_in_electron_masses": 0.414, "optical_mass_by_axis": {"across c": 0.41, "along c": 0.423}, "unscreened_plasma_energy_eV": 1.79, "states_at_the_fermi_level_per_eV_cm3": 1.7e+21}}, "conduction_band_at_the_level_that_one_electron_for_each_dopant_would_reach": {"slope_over_the_undoped_band's": 0.96, "with_only_the_seven_nearest_put_down_to_the_array": 0.96, "with_the_array's_own_slowing": 0.96, "weight_kept_percent": 94, "on_the_dopant_percent": 3.2, "mostly_in_its_shell": "d", "on_the_replaced_atom_when_undoped_percent": 0.9}, "scattering_potential_for_electrons_eV_ang3": 9.0, "impurity_bands_in_the_gap": [{"spin": "majority", "mean_eV": 0.54, "range_eV": [0.51, 0.58], "filled_percent": 100, "on_the_dopant_percent": 69, "on_its_neighbours_percent": 17, "can_hold_electrons": 2}, {"spin": "majority", "mean_eV": 1.62, "range_eV": [1.55, 1.67], "filled_percent": 100, "on_the_dopant_percent": 67, "on_its_neighbours_percent": 23, "can_hold_electrons": 1}], "dopant's_own_levels": [{"shell": "d", "lies": "in the gap", "spin": "majority", "mean_eV": 0.54, "range_eV": [0.51, 0.58], "filled_percent": 100, "on_the_dopant_percent": 69}, {"shell": "d", "lies": "in the gap", "spin": "majority", "mean_eV": 1.61, "range_eV": [1.57, 1.67], "filled_percent": 100, "on_the_dopant_percent": 67}, {"shell": "d", "lies": "in the conduction band", "spin": "majority", "mean_eV": 3.23, "range_eV": [3.21, 3.26], "filled_percent": 9, "on_the_dopant_percent": 78}, {"shell": "d", "lies": "in the conduction band", "spin": "majority", "mean_eV": 3.28, "range_eV": [3.27, 3.29], "filled_percent": 1, "on_the_dopant_percent": 73}, {"shell": "d", "lies": "in the conduction band", "spin": "majority", "mean_eV": 4.25, "range_eV": [4.04, 4.54], "filled_percent": 0, "on_the_dopant_percent": 57}, {"shell": "d", "lies": "in the conduction band", "spin": "minority", "mean_eV": 5.18, "range_eV": [4.78, 5.95], "filled_percent": 0, "on_the_dopant_percent": 69}], "energies_looked_at_eV": [-1.1, 5.7]}, "agreement": "The methods disagree on the number of free carriers. At the undoped lattice the gap widens in r²SCAN, TASK and LAK. Against the rigid bands', the optical mass changes by no more than 8% in HSE06, r²SCAN and LAK."}, "run_times": ["PBEsol relaxation of a doped cell in VASP, 14 runs (28 to 63 atoms): 103 to 1,072 s each on 8 vCPUs (AMD EPYC, Intel Xeon).", "r²SCAN relaxation of a doped cell in VASP, 7 runs (28 to 63 atoms): 2,401 to 20,938 s each on 32 vCPUs (AMD EPYC, Intel Xeon).", "r²SCAN relaxation of a doped cell in VASP, 2 runs (28 atoms): 1,536 to 1,825 s each on 16 vCPUs (AMD EPYC).", "r²SCAN bands of the doped cell in VASP (63 atoms): 1,353 s on 32 vCPUs (Intel Xeon).", "r²SCAN bands of the undoped cell in VASP (63 atoms): 956 s on 32 vCPUs (AMD EPYC).", "r²SCAN bands of the undoped cell with carriers in a uniform background in VASP (63 atoms): 1,035 s on 32 vCPUs (AMD EPYC).", "TASK bands of the doped cell in VASP (63 atoms): 1,346 s on 32 vCPUs (AMD EPYC).", "TASK bands of the undoped cell in VASP (63 atoms): 708 s on 32 vCPUs (AMD EPYC).", "LAK bands of the doped cell in VASP (63 atoms): 1,843 s on 32 vCPUs (AMD EPYC).", "LAK bands of the undoped cell in VASP (63 atoms): 660 s on 32 vCPUs (AMD EPYC).", "LAK bands of the undoped cell with carriers in a uniform background in VASP (63 atoms): 669 s on 32 vCPUs (AMD EPYC).", "HSE06 bands of the doped cell in VASP (63 atoms): 12,090 s on 32 vCPUs (Intel Xeon).", "HSE06 bands of the undoped cell in VASP (63 atoms): 5,249 s on 32 vCPUs (AMD EPYC).", "HSE06 bands of the undoped cell with carriers in a uniform background in VASP (63 atoms): 11,354 s on 32 vCPUs (Intel Xeon).", "r²SCAN stress of the doped cell in VASP (63 atoms): 3,626 s on 32 vCPUs (AMD EPYC).", "r²SCAN stress of the undoped cell in VASP (63 atoms): 613 s on 32 vCPUs (AMD EPYC)."]}